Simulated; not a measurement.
{"formula": "RhSbSe4", "space_group": "C2/m", "property": "band gap under pressure", "method": {"name": "r²SCAN+rVV10, from cells of slightly less and more volume with the shape and atoms relaxed, at 0 K", "program": "dft", "known_error": "In our tests of r²SCAN on nine mostly stiff crystals without moments, the gap's dE/d ln V was on average 1.0 eV from the measured one and its dE/dP 7 meV per GPa, though a soft crystal's error per GPa can be many times that."}, "notes": ["Its molecules, chains or layers are only weakly bound to one another, so the modulus, and any slope per GPa, is rough.", "The slopes leave out spin–orbit coupling, which can change them."], "caution": "The crystal's structure or ground state is in some doubt; see the notes after the results.", "structure": {"cell": {"a": 11.935, "b": 3.738, "c": 6.463, "beta": 100.68}, "sites": [["Rh", "2a", 0, 0, 0], ["Sb", "2d", 0, 0.5, 0.5], ["Se", "4i", 0.1279, 0, 0.3518], ["Se", "4i", 0.3839, 0, 0.1098]], "relaxed_in": "r²SCAN+rVV10", "starting_structure": "a calculated one from the Alexandria database"}, "values": {"gap_slope_with_pressure_meV_per_GPa": -145, "gap_slope_with_log_volume_eV": 4.54, "least_direct_gap_slope_with_log_volume_eV": 2.93, "hydrostatic_bulk_modulus_GPa": 31.2}, "ground_state": {"method": "r²SCAN+rVV10", "program": "dft", "energy_above_hull_meV_per_atom": 0, "band_gap_eV": 0.43, "band_gap_with_spin_orbit_eV": 0.39, "magnetic_order": "none"}, "notes_on_the_results": {"notes": ["With 2% less and more volume (steps of 0.02 in ln V), and the shape and atoms relaxed, the pressure changes by +0.70 and −0.54 GPa, which is a bulk modulus of 31.2 GPa. Each 1% of volume changes a by 0.79%, b by 0.10% and c by 0.09%, and the angles too.", "The r²SCAN+rVV10 gap changes by −91 meV when squeezed and by +91 meV when stretched, so dE/d ln V is 4.54 eV and dE/dP is −145.4 meV per GPa.", "The least direct gap changes by −57 meV when squeezed and by +60 meV when stretched, so its dE/d ln V is 2.93 eV and its dE/dP is −93.8 meV per GPa.", "The remaining notes are on the crystal's structure and ground state.", "In r²SCAN+rVV10, a gap as narrow as this crystal's is often half the real one, or less."]}, "run_times": {"this_property": ["r²SCAN+rVV10 relaxation in a fixed cell, 7 runs (6 atoms, 288 k-points): from 8 s (1 step) to 20 s (5 steps) on 16 vCPUs (AMD EPYC), summing to 1.7 min.", "r²SCAN+rVV10 single point with band energies, 3 runs (6 atoms, bands at 42 k-points): from 13 s (200 k-points) to 13 s (160 k-points) on 4 vCPUs (AMD EPYC), summing to 39 s.", "Together these used 29 vCPU-minutes."]}}